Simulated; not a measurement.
{"formula": "CsV2OS2", "space_group": "P4/mmm", "property": "optical response and colour of a metal", "method": {"name": "r²SCAN", "program": "dft", "known_error": "In our tests on 21 metals, its reflectance near 633 nm missed the measured one by 4 percentage points in the median, but by 19 to 28 in copper, TiN and AuAl₂, and in an earlier test by 38 in VN."}, "notes": ["The spectrum is that of independent particles, without local fields or spin–orbit coupling. The free electrons' damping isn't calculated, but taken as 0.1 eV. The transitions between bands are smeared by 0.1 eV, and their lifetimes, which would smooth peaks and dips, are left out.", "A reflectance is a flat surface's at normal incidence, and the colour is that of its mirror reflection in daylight. They and ε are means over polarisations. The film is free-standing and has that mean ε, and the sunlight is AM1.5G. The sphere is far smaller than the wavelength, and a value for a range is a mean over photon energy.", "These are the figures of the magnetic order that is given, and can change much with that order. The plasma energy and colour can be far off if the moments are false.", "The lowest plasmon is taken as the first energy at which ε₁ rises through zero with an ε₂ under 2, or under 5 if that zero is sharp. The strongest peak of energy loss can lie far higher.", "The remaining notes are on the crystal's structure and ground state.", "Without a U, r²SCAN can turn an insulating sulfide or selenide with moments into a metal, as r²SCAN did GaV₄S₈ in our tests, though most such metals had no gap in HSE06 either.", "r²SCAN can give a metal moments that are too large, or that the real one lacks, and can choose the wrong order.", "r²SCAN's large moments on V made several metals' volumes over 5% too large in our tests."], "structure": {"cell": {"a": 3.968, "c": 7.579}, "sites": [["Cs", "1a", 0, 0, 0], ["V", "2e", 0, 0.5, 0.5], ["O", "1b", 0, 0, 0.5], ["S", "2h", 0.5, 0.5, 0.2911]], "relaxed_in": "r²SCAN", "starting_structure": "a calculated one from the Materials Project"}, "values": {"unscreened_plasma_energy_of_free_electrons_eV": 1.73, "least_unscreened_plasma_energy_over_polarisations_eV": 0.01, "polarisation_of_plasmon_and_onset": "across c", "lowest_plasmon_eV": 0.78, "interband_onset_eV": 1.98, "width_of_clear_window_above_plasmon_eV": 1.2, "reflectance_percent": {"450 nm": 29, "550 nm": 26, "633 nm": 23, "650 nm": 22}, "permittivity_at_633_nm": {"ε1": 8.1, "ε2": 0.73}, "interband_ε2": {"0.5 eV": 0.01, "0.75 eV": 0.01, "1 eV": 0.01, "1.25 eV": 0.01, "1.5 eV": 0.02, "2 eV": 0.8, "3 eV": 3.8, "5 eV": 6.2}, "colour_CIELAB": {"L*": 58, "a*": -2, "b*": -3, "C*": 3}, "sunlight_absorbed_by_an_opaque_piece_percent": 78, "daylight_through_a_10_nm_film_percent": 67, "width_of_hyperbolic_range_eV": 0.42, "absorption_of_a_small_sphere_in_water_um2_per_um3": {"400 to 700 nm": 6.5, "700 to 1350 nm": 0.36}, "mean_interband_ε2_from_800_to_2500_nm": 0.01}, "ground_state": {"method": "r²SCAN", "program": "dft", "energy_above_hull_meV_per_atom": 0, "magnetic_order": "antiferromagnetic"}, "notes_on_the_results": {"notes": ["The free electrons' plasma energy is 1.73 eV (2.1 across c and 0.0 along c). The plasmon is given for light polarised across c, where the crystal conducts best. With the transitions between bands, the lowest plasmon lies at 0.78 eV, where that polarisation's ε₁ rises through zero and ε₂, with the free electrons' part, is 0.94. By axis, the lowest plasmons are: 0.78 eV across c and none under 8 eV (a zero at 6.98 eV is too damped) along c.", "Up to 8 eV, the mean ε₂ of the transitions between bands has local peaks of 6.2 at 2.8 eV, 5.5 at 4.0 eV, 7.0 at 5.3 eV and 5.0 at 7.6 eV. For light polarised across c, the ε₂ of the transitions between bands first reaches 1 at 1.98 eV. It stays under 1 from the plasmon up to 1.98 eV, which is a clear window of 1.20 eV.", "At 633 nm, depending on the polarisation, it reflects 26% across c and 18% along c, a contrast of 8 points.", "Between 0.5 and 5 eV, a small sphere of it in water absorbs with its most prominent peak at 0.65 eV, where its cross-section for each volume is 27 μm² per μm³ and ε is −3.2 + 1.6i for the polarisation that absorbs most. The sphere's plasmon needs ε₁ near −3.5 and a small ε₂.", "From 0.3 eV, the lowest energy that is looked at, to 0.72 eV the crystal is hyperbolic: ε₁ is negative for one polarisation and positive for another, and in both larger in size than ε₂. The loss matters least at 0.45 eV, where ε is −14 + 4.7i across c and 5.4 + 0.01i along c. Its upper end is set by the negative ε₁, and just beyond it ε is −1.0 + 1.1i across c."]}, "run_times": {"this_property": ["r²SCAN single point with independent-particle optics (12 atoms, 392 k-points, 89 empty bands, spin-polarised): 43 min on 16 vCPUs (AMD EPYC)."]}}